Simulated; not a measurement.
{"formula": "Cu2GaSe3", "space_group": "Imm2", "property": "relaxed structure and formation energy", "method": {"name": "r²SCAN", "program": "dft", "known_error": "On compounds other than oxides and halides in our tests, it missed measured formation enthalpies by 0.06 eV per atom and volumes by 1.6% on average. Its competing phases and elements may have used one too. Put on one zero, their energies agreed within 0.13 meV per atom in nine of ten, but about one magnetic run in fifty ended in another state."}, "notes": ["A learned potential took the relaxation's first steps, and DFT finished it. No distortion of lower symmetry was looked for, except any that an order of spins or orbitals brings, so the crystal may be unstable against one.", "The hull is built from a list of measured and predicted phases of these elements, in the same method. Most of those were relaxed by a learned potential and then loosely by DFT, which in a few left the potential's cell as it was.", "In our tests the cohesive energies of 22 transition metals missed by 0.4 eV per atom on average, and a compound carries its elements' errors in proportion.", "The states at the Fermi level are averaged over about 0.1 eV.", "A label such as Se1 counts that element's sites, in the structure's order.", "The formation energy is relative to fcc Cu, α-Ga and trigonal Se."], "values": {"formation_energy_eV_per_atom": -0.462, "energy_above_hull_meV_per_atom": 0, "cohesive_energy_eV_per_atom": 3.5, "band_gap_eV": 0.0, "states_at_fermi_level_per_eV_per_atom": 0.5, "unenhanced_sommerfeld_coefficient_mJ_per_K2_per_mol_of_atoms": 1.17, "density_g_per_cm3": 5.65, "volume_Å3_per_atom": 21.26, "magnetic_order": "none", "dimensions_of_bonding": 3, "is_polar": true, "nearest_neighbours_Å": {"Cu–Se": 2.37, "Ga–Se": 2.41}, "neighbours": {"Cu": "4 Se (2 at 2.37, 1 at 2.38 and 1 at 2.42 Å) [CuSe₄ tetrahedron]", "Ga": "4 Se (2 at 2.41 and 2 at 2.45 Å) [GaSe₄ tetrahedron, angles 104 to 113°]", "Se1": "2 Cu at 2.42 Å and 2 Ga at 2.45 Å", "Se2": "3 Cu (2 at 2.37 and 1 at 2.38 Å) and 1 Ga at 2.41 Å"}, "shortest_distances_of_other_pairs_Å": {"Cu–Cu": 3.87, "Ga–Ga": 3.87, "Cu–Ga": 3.87}, "lowest_mixture_of_other_formulas": [{"formula": "Cu3GaSe4", "space_group": "I-42m", "share_of_atoms": 0.667, "formation_energy_eV_per_atom": -0.399, "structure_is_from": "OQMD"}, {"formula": "CuGaSe2", "space_group": "I-42d", "share_of_atoms": 0.333, "formation_energy_eV_per_atom": -0.575, "structure_is_from": "the Materials Project"}], "energy_above_that_mixture_meV_per_atom": -5}, "structure": {"cell": {"a": 3.871, "b": 11.78, "c": 5.595}, "sites": [["Cu", "4d", 0, 0.3314, 0], ["Ga", "2a", 0, 0, 0.0171], ["Se", "2b", 0, 0.5, 0.2477], ["Se", "4d", 0, 0.1702, 0.2554]], "relaxed_in": "r²SCAN", "before_relaxation": {"source": "a calculated one from the Alexandria database", "space_group": "Imm2", "cell": {"a": 3.933, "b": 11.899, "c": 5.644}, "sites": [["Cu", "4d", 0, 0.3315, 0], ["Ga", "2a", 0, 0, 0.0187], ["Se", "2b", 0, 0.5, 0.2477], ["Se", "4d", 0, 0.1709, 0.2583]]}}, "notes_on_the_results": {"notes": ["Through its 4 Se, Cu shares corners with 7 Cu (Cu–Se–Cu 109 to 111°) and 5 Ga. Through its 4 Se, Ga shares corners with 10 Cu and 2 Ga (Ga–Se–Ga 104°).", "Another structure of this formula, one from OQMD in space group Cc, lies 1 meV per atom below the crystal, which counts as a tie, and has nearly the same volume.", "No lower state came from starting with parallel or opposed spins."]}, "run_times": {"relaxation_and_ground_state": ["The learned potential PET-MAD, first guess at the structure, which DFT may not use (6 atoms): 10 s on 4 vCPUs (AMD EPYC).", "r²SCAN single point, 12 runs: from 13 s (6 atoms, 300 k-points, light settings) to 37 s (12 atoms, 150 k-points, spin-polarised, light settings) on 4 vCPUs (AMD EPYC), summing to 4.2 min.", "r²SCAN single point, 2 runs (12 atoms, spin-polarised, light settings): 13 s (150 k-points) and 19 s (200 k-points) on 16 vCPUs (AMD EPYC).", "r²SCAN relaxation (6 atoms, 320 k-points, 5 steps): 31 s on 4 vCPUs (AMD EPYC).", "r²SCAN single point with band energies (6 atoms, 360 k-points, bands at 249 k-points): 16 s on 16 vCPUs (AMD EPYC).", "Together these used 32 vCPU-minutes."]}}